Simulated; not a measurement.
{"formula": "CaAg4In2", "space_group": "R-3m", "property": "optical response and colour of a metal", "method": {"name": "r²SCAN", "program": "dft", "known_error": "In our tests on 21 metals, its reflectance near 633 nm missed the measured one by 4 percentage points in the median, but by 19 to 28 in copper, TiN and AuAl₂, and in an earlier test by 38 in VN."}, "notes": ["The spectrum is that of independent particles, without local fields or spin–orbit coupling. The free electrons' damping isn't calculated, but taken as 0.1 eV. The transitions between bands are smeared by 0.1 eV, and their lifetimes, which would smooth peaks and dips, are left out.", "A reflectance is a flat surface's at normal incidence, and the colour is that of its mirror reflection in daylight. They and ε are means over polarisations. The film is free-standing and has that mean ε, and the sunlight is AM1.5G. The sphere is far smaller than the wavelength, and a value for a range is a mean over photon energy.", "r²SCAN puts the filled d bands of Ag too high, so any transitions from them begin too low, in a true metal by some tenths of an eV.", "The lowest plasmon is taken as the first energy at which ε₁ rises through zero with an ε₂ under 2, or under 5 if that zero is sharp. The strongest peak of energy loss can lie far higher."], "structure": {"cell": {"a": 4.735, "c": 23.67}, "sites": [["Ca", "3a", 0, 0, 0], ["Ag", "6c", 0, 0, 0.1371], ["Ag", "6c", 0, 0, 0.4365], ["In", "6c", 0, 0, 0.2568]], "relaxed_in": "r²SCAN", "starting_structure": "a calculated one from the Alexandria database"}, "values": {"unscreened_plasma_energy_of_free_electrons_eV": 5.71, "least_unscreened_plasma_energy_over_polarisations_eV": 4.8, "polarisation_of_plasmon_and_onset": "across c", "lowest_plasmon_eV": 7.74, "interband_onset_eV": null, "reflectance_percent": {"450 nm": 53, "550 nm": 78, "633 nm": 82, "650 nm": 82}, "permittivity_at_633_nm": {"ε1": -18, "ε2": 9.5}, "interband_ε2": {"0.5 eV": 93, "0.75 eV": 61, "1 eV": 45, "1.25 eV": 26, "1.5 eV": 18, "2 eV": 8.1, "3 eV": 6.3, "5 eV": 4.3}, "plasmonic_quality_−ε1/ε2_at_633_nm": 1.9, "colour_CIELAB": {"L*": 90, "a*": -2, "b*": 19, "C*": 19}, "sunlight_absorbed_by_an_opaque_piece_percent": 24, "daylight_through_a_10_nm_film_percent": 43, "width_of_hyperbolic_range_eV": 0.0, "absorption_of_a_small_sphere_in_water_um2_per_um3": {"400 to 700 nm": 29, "700 to 1350 nm": 2.7}, "mean_interband_ε2_from_800_to_2500_nm": 45}, "ground_state": {"method": "r²SCAN", "program": "dft", "energy_above_hull_meV_per_atom": 93, "magnetic_order": "none"}, "notes_on_the_results": {"notes": ["The free electrons' plasma energy is 5.71 eV (6.1 across c and 4.8 along c). The plasmon is given for light polarised across c, where the crystal conducts best. With the transitions between bands, the lowest plasmon lies at 7.74 eV, where that polarisation's ε₁ rises through zero and ε₂, with the free electrons' part, is 1.5. By axis, the lowest plasmons are: 7.74 eV across c and none under 8 eV (a zero at 4.18 eV is too damped) along c.", "Up to 8 eV, the mean ε₂ of the transitions between bands has a local peak of 7.4 at 3.5 eV. For light polarised across c, the ε₂ of the transitions between bands is already over 1 at 0.3 eV, the lowest energy that is looked at, so no onset is given. A clear window, in which it stays under 1 just above the plasmon, is looked for only where the plasmon lies under 5 eV.", "At 633 nm, depending on the polarisation, it reflects 83% across c and 80% along c, a contrast of 2 points by the unrounded values.", "The absorption of a small sphere of it in water has no strong, clear peak between 0.5 and 5 eV, but rises to 116 μm² per μm³ by 5 eV. The sphere's plasmon needs ε₁ near −3.5 and a small ε₂.", "From 4.19 eV to 4.84 eV, ε₁ is negative for one polarisation and positive for another, and that is the widest of several such stretches. But to count as hyperbolic it has to be larger in size than ε₂ in both, and no such range is 0.05 eV wide. Within that stretch it comes nearest at 4.44 eV, where ε is −3.2 + 5.0i across c and 1.2 + 3.7i along c."]}, "run_times": {"this_property": ["r²SCAN single point with independent-particle optics (7 atoms, 500 k-points, 106 bands, k·p interpolation between the k-points): 48 s on 4 vCPUs (AMD EPYC)."]}}